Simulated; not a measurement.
{"formula": "YBiRu2O7", "space_group": "Imma", "property": "effective masses", "method": {"name": "r²SCAN without spin–orbit coupling or phonons, as the bare bands' conductivity masses, averaged over each edge's carriers at 300 K", "program": "The DFT code and BoltzTraP2 26.3.1", "known_error": "We have no test on magnets or on bands as narrow as its holes', whose masses depend strongly on the functional, and whose real carriers often hop as small polarons."}, "notes": ["A carrier's mass is the harmonic mean over directions.", "The distance to the next band is the least at one k-point, among the states within 0.1 eV of the edge.", "The moments are held in their order, which a real crystal may have lost at 300 K. Another order, even of nearly the same energy, can halve or double a heavy mass.", "The remaining notes are on the crystal's structure and ground state.", "The ground state's band edges weren't searched for again with spin–orbit coupling, so its gap with that may be too wide. The ground state's two gaps alone don't show whether spin–orbit coupling has inverted the bands.", "The magnetic orders were compared without spin–orbit coupling, which is strong on Ru, and can change which is lowest.", "r²SCAN can choose the wrong magnetic order, or give one to a crystal that really has none."], "caution": "Some of these results are doubtful; see the notes after them.", "values": {"electron_mass_mₑ": 2.2, "electron_masses_by_direction_mₑ": {"along c": 1.5, "along a": 2.6, "along b": 3.5}, "electron_density_of_states_mass_mₑ": 3.4, "effective_density_of_conduction_states_at_300_K_per_cm3": 1.6e+20, "distance_to_the_next_conduction_band_of_its_spin_eV": 0.0, "hole_mass_mₑ": 3.2, "hole_masses_by_direction_mₑ": {"along c": 2.7, "along a": 2.7, "along b": 5.5}, "hole_density_of_states_mass_mₑ": 4.1, "effective_density_of_valence_states_at_300_K_per_cm3": 2.1e+20, "distance_to_the_next_valence_band_of_its_spin_eV": 0.0}, "structure": {"cell": {"a": 7.214, "b": 7.27, "c": 10.26}, "sites": [["Y", "4a", 0, 0, 0], ["Bi", "4c", 0.25, 0.25, 0.25], ["Ru", "4b", 0, 0, 0.5], ["Ru", "4d", 0.25, 0.25, 0.75], ["O", "4e", 0, 0.25, 0.1168], ["O", "4e", 0, 0.25, 0.4214], ["O", "4e", 0, 0.25, 0.8336], ["O", "16j", 0.2101, 0.0437, 0.6234]], "relaxed_in": "r²SCAN", "starting_structure": "a calculated one from the Materials Project"}, "ground_state": {"method": "r²SCAN", "program": "dft", "energy_above_hull_meV_per_atom": 7, "magnetic_order": "antiferromagnetic"}, "notes_on_the_results": {"notes": ["Spin–orbit coupling, which is left out, takes much of r²SCAN's gap, so the real masses may be far from these, and even several times lighter.", "The gap of these bands, 0.13 eV, is well under HSE06's, 1.42, but HSE06 can overstate the gaps of such compounds, so either may be the nearer.", "The real crystal may be a metal, without these band edges.", "The magnetic cell is twice as large as the crystal's primitive cell. That folds the bands, so the next band can be the same one, brought from another wavevector.", "The remaining notes are on the crystal's structure and ground state.", "One compound that might be among its lowest competing phases, Bi₁₅Ru₁₆O₅₅ (from the Materials Project, space group Cm, with 172 atoms in its primitive cell), went uncalculated, so the energy above the hull may be too low.", "In its magnetic order, a distortion shifts atoms by up to 0.09 Å, which is averaged out in the structure that is given.", "Without a U, the gap in r²SCAN of a compound with moments on an open d shell can be several times too narrow."]}, "run_times": {"this_property": ["r²SCAN single point with band energies, 7 runs (44 atoms, 192 k-points, spin-polarised): from 1.7 min (bands at 1 k-point) to 8.3 min (bands at 320 k-points) on 16 vCPUs (AMD EPYC), summing to 33 min.", "BoltzTraP2, band interpolation and Boltzmann transport (44 atoms, 20 bands, 451 irreducible k-points): 15 s on 4 vCPUs (AMD EPYC).", "Together these used 8.9 vCPU-hours."]}}